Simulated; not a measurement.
{"film": "amorphous Ga–Zn oxide (Ga:Zn = 2:1)", "defect": "none", "method": "Plane-wave PAW DFT in VASP 6.6.1, with the potentials In_d, Ga_d_GW, Zn, O and H, at 450 eV, in a periodic amorphous cell of about 72 metal atoms, made self-consistent at the one k-point (¼, ¼, ¼). Each run begins with a rough one in PBEsol, which in a charged cell gives a BRMIX warning, as it starts from neutral atoms. Every run is a single point at a structure that r²SCAN relaxed in our DFT code, in a cell that a learned potential had quenched. r²SCAN and LAK are meta-GGAs, and HSE06 is a screened hybrid. A shift is a core electron's binding energy, as XPS sees it, less its element's mean in the perfect cell. An initial-state shift has no hole, and is that of the depth of r²SCAN's 1s level, for the metals too. A shift with the hole comes from the cost in total energy of taking an electron from one atom's O 1s, In 3d, Ga 2p or Zn 2p shell and out of the cell, while the valence electrons relax, without spin, and the atoms and the other core electrons are held. That cost less the 1s level's depth is set against its mean over eight O, or two atoms of that metal, drawn at random from the perfect cell, and the difference is added to the initial-state shift. So a cell's drawn atoms of one element have the same mean shift in every method, and the methods' agreement on the metals is partly by construction. The crystals were relaxed in r²SCAN in VASP, and then run likewise. In, Ga and Zn count as bonded to O within 2.65, 2.35 and 2.5 Å, and to H within 2.45, 2.2 and 2.25, and H to O within 1.3.", "film's_making": "The film is modelled by 8 cubic, periodic and stoichiometric cells of 168 atoms, with no surface and no hydrogen of their own. A learned potential cooled each from a melt, at 10 K/ps from 1,900 to 700 K, at no pressure. r²SCAN relaxed the cells to zero pressure, though a cube keeps a shear stress of about 1 GPa, and aged them: it put a vacancy (neutral, and +2) or a proton at each O, or a hydride beside each metal atom, relaxed, undid that and relaxed again, and kept any form that was over 0.04 eV lower with no O–O or metal–metal bond. A wider search can still find lower ones. A sputtered or ALD film isn't made so, and its structure may differ.", "known_errors": "An initial-state shift can have the wrong sign beside a defect: in our first 450 or so defects, r²SCAN's hole added 0.4 to 1.0 eV at a hydroxyl, and took 0.3 to 1.0 eV from a metal with trapped electrons, 0.2 ± 0.1 from a hydride's metal and 0.1 ± 0.2 from an O beside a vacancy. Beside a charged defect that was alone, with no free carriers, the shifts would be roughly 0.2 eV higher for each positive charge and lower for each negative one, which can be 100% of them, and that isn't added. The few drawn atoms leave the zero of the shifts with a hole unsure by about 0.04 eV, or 8% of a shift of 0.5 eV. In five defects' cells, a cutoff of 600 eV or four k-points moved r²SCAN's shifts by at most 0.01 eV, or 2% of their mean size. Between gases, such shifts were within about 5% of those of PySCF with all electrons, though each metal had only two or three gases. No larger cell was tried, and no second code has repeated a film.", "lab_check": "Against hydroxyls' measured O 1s shifts in eight crystalline hydroxides and oxyhydroxides, r²SCAN's were 14% (0.16 eV) off on average, mostly too small, which passes our bar of 25%. LAK's and HSE06's were 12% off. In amorphous InGaZnO₄, ZnGa₂O₄ and ZnAl₂O₄, seven separations of O 1s from a metal's line, less the same in that metal's own oxide, were 92% (0.23 eV) off in r²SCAN, which misses that bar, though the sources themselves scatter by 0.1 to 0.3 eV. The shifts of metal–metal bonds in GaSe and InSe had the right sign and were 33% too small, but are too few for a test. No shift at a vacancy or a hydride was checked.", "series": "XPS shifts: perfect cells of amorphous Ga–Zn oxide (Ga:Zn = 2:1)", "cell": {"name": "cell 6", "atoms": "Ga48 Zn24 O96", "side_Å": 12.84, "film's_density_g/cm³": 5.08}, "atoms": [{"line": "Ga 2p of atom 5", "neighbours": "O at 1.80, 1.86, 1.87 and 1.89 Å; nearest metal Ga at 3.02 Å", "initial-state_shift_in_r²SCAN_eV": 0.08, "shift_with_the_hole_eV": {"r²SCAN": 0.09, "LAK": 0.08, "HSE06": 0.09}}, {"line": "Ga 2p of atom 46", "neighbours": "O at 1.85, 1.88, 1.89 and 1.89 Å; nearest metal Ga at 2.98 Å", "initial-state_shift_in_r²SCAN_eV": 0.16, "shift_with_the_hole_eV": {"r²SCAN": 0.15, "LAK": 0.17, "HSE06": 0.15}}, {"line": "Zn 2p of atom 54", "neighbours": "O at 1.87, 1.94, 2.00 and 2.04 Å; nearest metal Ga at 3.04 Å", "initial-state_shift_in_r²SCAN_eV": -0.21, "shift_with_the_hole_eV": {"r²SCAN": -0.22, "LAK": -0.21, "HSE06": -0.22}}, {"line": "Zn 2p of atom 57", "neighbours": "O at 1.89, 1.96, 1.96 and 1.99 Å; nearest metal Ga at 2.83 Å", "initial-state_shift_in_r²SCAN_eV": -0.14, "shift_with_the_hole_eV": {"r²SCAN": -0.13, "LAK": -0.14, "HSE06": -0.13}}, {"line": "O 1s of atom 85", "neighbours_(and_how_many_O_each_metal_has)": "Ga at 1.84 Å (4 O), Zn at 1.92 Å (5 O), Zn at 2.02 Å (4 O), Zn at 2.18 Å (4 O)", "initial-state_shift_in_r²SCAN_eV": -0.17, "shift_with_the_hole_eV": {"r²SCAN": -0.29, "LAK": -0.33, "HSE06": -0.31}}, {"line": "O 1s of atom 92", "neighbours_(and_how_many_O_each_metal_has)": "Zn at 1.83 Å (3 O), Zn at 1.87 Å (4 O), Zn at 1.89 Å (4 O)", "initial-state_shift_in_r²SCAN_eV": -0.95, "shift_with_the_hole_eV": {"r²SCAN": -1.05, "LAK": -1.07, "HSE06": -1.14}}, {"line": "O 1s of atom 113", "neighbours_(and_how_many_O_each_metal_has)": "Ga at 1.83 Å (4 O), Ga at 1.85 Å (4 O), Zn at 1.98 Å (4 O)", "initial-state_shift_in_r²SCAN_eV": 0.04, "shift_with_the_hole_eV": {"r²SCAN": 0.08, "LAK": 0.09, "HSE06": 0.08}}, {"line": "O 1s of atom 118", "neighbours_(and_how_many_O_each_metal_has)": "Ga at 1.86 Å (4 O), Ga at 1.87 Å (4 O), Ga at 1.90 Å (5 O)", "initial-state_shift_in_r²SCAN_eV": 0.62, "shift_with_the_hole_eV": {"r²SCAN": 0.72, "LAK": 0.75, "HSE06": 0.75}}, {"line": "O 1s of atom 119", "neighbours_(and_how_many_O_each_metal_has)": "Ga at 1.88 Å (4 O), Ga at 1.90 Å (4 O), Ga at 1.92 Å (5 O)", "initial-state_shift_in_r²SCAN_eV": 0.54, "shift_with_the_hole_eV": {"r²SCAN": 0.57, "LAK": 0.6, "HSE06": 0.6}}, {"line": "O 1s of atom 147", "neighbours_(and_how_many_O_each_metal_has)": "Ga at 1.87 Å (4 O), Ga at 1.89 Å (4 O), Ga at 1.92 Å (5 O)", "initial-state_shift_in_r²SCAN_eV": 0.46, "shift_with_the_hole_eV": {"r²SCAN": 0.48, "LAK": 0.5, "HSE06": 0.5}}, {"line": "O 1s of atom 153", "neighbours_(and_how_many_O_each_metal_has)": "Ga at 1.90 Å (4 O), Ga at 1.91 Å (4 O), Zn at 1.97 Å (4 O), Zn at 2.14 Å (5 O)", "initial-state_shift_in_r²SCAN_eV": 0.83, "shift_with_the_hole_eV": {"r²SCAN": 0.74, "LAK": 0.73, "HSE06": 0.77}}, {"line": "O 1s of atom 158", "neighbours_(and_how_many_O_each_metal_has)": "Ga at 1.81 Å (4 O), Ga at 1.86 Å (4 O), Zn at 1.99 Å (4 O)", "initial-state_shift_in_r²SCAN_eV": 0.11, "shift_with_the_hole_eV": {"r²SCAN": 0.22, "LAK": 0.22, "HSE06": 0.22}}], "initial-state_shifts_of_all_its_atoms_in_r²SCAN_eV": {"Ga": {"atoms": 48, "standard_deviation": 0.19, "least": -0.47, "most": 0.42, "mean_by_neighbours,_where_three_or_more_have_them": {"the 39 with 4 O": 0.0, "the 8 with 5 O": -0.05}}, "Zn": {"atoms": 24, "standard_deviation": 0.27, "least": -0.43, "most": 0.59, "mean_by_neighbours,_where_three_or_more_have_them": {"the 20 with 4 O": 0.0, "the 3 with 5 O": 0.04}}, "O": {"atoms": 96, "standard_deviation": 0.35, "least": -0.95, "most": 0.83, "mean_by_neighbours,_where_three_or_more_have_them": {"the 45 with Ga2Zn": -0.09, "the 6 with Ga2Zn2": 0.23, "the 24 with Ga3": 0.24, "the 3 with Ga3Zn": 0.3, "the 10 with GaZn2": -0.34, "the 5 with GaZn3": 0.16}}}, "mean_binding_energy_of_O_1s_less_a_metal_line's,_less_the_same_in_its_crystalline_oxide_eV": {"Ga 2p, against β-Ga₂O₃": {"r²SCAN": -0.12, "LAK": -0.1, "HSE06": -0.13}, "Zn 2p, against ZnO": {"r²SCAN": 0.0, "LAK": 0.05, "HSE06": 0.04}}, "mean_seconds_for_one_hole_on_16_vCPUs,_with_the_last_two_starting_from_r²SCAN's_orbitals": {"the start in PBEsol": 272, "r²SCAN": 310, "LAK": 340, "HSE06": 2998}, "run_times": ["r²SCAN ground state, with core levels and field gradients, in VASP (168 atoms): 411 s on 16 vCPUs (Intel Xeon).", "single points with a core hole in r²SCAN, then LAK, then HSE06, in VASP, 12 runs (168 atoms): 2,669 to 5,911 s each on 16 vCPUs (AMD EPYC, Intel Xeon).", "LAK ground state, with core levels and field gradients, in VASP (168 atoms): 666 s on 16 vCPUs (Intel Xeon).", "HSE06 ground state, with core levels and field gradients, in VASP (168 atoms): 3,314 s on 16 vCPUs (Intel Xeon)."]}